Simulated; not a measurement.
{"formula": "BiInO3", "space_group": "Pna2_1", "property": "band gap", "method": {"name": "HSE06, without phonons or spin–orbit coupling, but for the values that name the coupling", "program": "dft", "known_error": "In our tests on 56 compounds of Tl, Pb or Bi, HSE06 without spin–orbit coupling missed the measured gap by 0.5 eV on average, and was usually too wide."}, "notes": ["HSE06's band edges were sought on its k-mesh, at points where the ground state's bands lie at or near their edges, and where its own levels pointed to a narrower gap. So a place that symmetry doesn't fix is usually taken from those bands, and is only rough.", "The change that spin–orbit coupling makes to the gap is from HSE06 made self-consistent with it.", "In our tests on 16 gaps under 4 eV, HSE06 with the coupling was 0.2 eV narrower than measured on average, and it can be 1 eV narrower in an ionic crystal.", "Coordinates of k are in the reciprocal axes of the conventional cell."], "structure": {"cell": {"a": 5.964, "b": 5.624, "c": 8.437}, "sites": [["Bi", "4a", 0.062, 0.0049, 0], ["In", "4a", 0.0023, 0.5024, 0.2208], ["O", "4a", 0.0457, 0.6109, 0.4619], ["O", "4a", 0.1671, 0.163, 0.2253], ["O", "4a", 0.2046, 0.1971, 0.6427]], "relaxed_in": "r²SCAN", "starting_structure": "a calculated one from the Materials Project"}, "values": {"band_gap_eV": 4.18, "gap_type": "indirect", "valence_top_at": "zone-boundary point k = (0, 0.5, 0.5)", "conduction_bottom_at": "near k = (0.5, 0.5, 0.38)", "least_direct_gap_eV": 4.3, "least_direct_gap_at": "near k = (0.03, 0.32, 0.38)", "band_gap_with_spin_orbit_eV": 3.75, "least_direct_gap_with_spin_orbit_eV": 3.84}, "ground_state": {"method": "r²SCAN", "program": "dft", "energy_above_hull_meV_per_atom": 29, "band_gap_eV": 3.47, "band_gap_with_spin_orbit_eV": 3.06, "magnetic_order": "none"}, "run_times": {"this_property": ["HSE06 single point with band energies, 2 runs (20 atoms): 61 s (18 k-points, bands at 4 k-points) and 2.0 min (24 k-points, bands at 7 k-points) on 16 vCPUs (AMD EPYC).", "HSE06+SOC single point with band energies (20 atoms, 18 k-points, bands at 4 k-points): 5.6 min on 32 vCPUs (Intel Xeon).", "Together these used 3.8 vCPU-hours."]}}